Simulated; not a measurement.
{"formula": "Al2VO(BO3)2", "space_group": "R32", "property": "electric field gradients and quadrupole couplings", "method": {"name": "r²SCAN+U (U = 1 eV on V)", "program": "dft", "known_error": "In our tests on 74 crystals, none a known magnet or with a U, 83 quadrupole couplings lay typically 10% from the measured ones, but small ones can be far off, and in four salts with nearly degenerate d orbitals Fe's Mössbauer splittings were mostly 1.6 to 3 times too large."}, "notes": ["The gradients are for atoms at rest. Vzz is the tensor's principal value of largest size. A coupling is the size of eQVzz/h, for the isotope's tabulated quadrupole moment Q (Stone, IAEA, INDC(NDS)-0833, 2021). A site's number counts its element's sites in the structure's order.", "The gradients are those of the magnetic state, whose order, uneven filling of the orbitals or slight distortion can give a site a gradient or an asymmetry that the structure's symmetry forbids. Where it makes a site's atoms differ, the largest is given. An NQR line leaves out the hyperfine field of that order, which would split it.", "The remaining notes are on the crystal's structure and ground state.", "In our tests on oxides, the gap in r²SCAN with a U missed measured ones by 0.5 eV on average, and was about as often too wide as too narrow.", "r²SCAN+U can choose the wrong magnetic order, or give one to a crystal that really has none."], "caution": "Some of these results are doubtful; see the notes after them.", "structure": {"cell": {"a": 4.676, "c": 22.91}, "sites": [["Al", "6c", 0, 0, 0.4269], ["V", "3a", 0, 0, 0], ["B", "6c", 0, 0, 0.2704], ["O", "3b", 0, 0, 0.5], ["O", "18f", 0.0063, 0.7102, 0.2713]], "relaxed_in": "r²SCAN+U (U = 1 eV on V)", "starting_structure": "a calculated one from the Open Quantum Materials Database"}, "values": {"sites": {"Al": {"Vzz_1e21_V_per_m2": -3.26, "asymmetry": 0.0, "Vzz_axis": "along c (towards a neighbouring O)", "isotope": "27Al", "quadrupole_coupling_size_MHz": 11.6, "highest_NQR_line_MHz": 3.47}, "V": {"Vzz_1e21_V_per_m2": 2.63, "asymmetry": 0.0, "isotope": "51V", "quadrupole_coupling_size_MHz": 3.31, "highest_NQR_line_MHz": 0.709}, "B": {"Vzz_1e21_V_per_m2": 2.69, "asymmetry": 0.0, "isotope": "11B", "quadrupole_coupling_size_MHz": 2.64, "highest_NQR_line_MHz": 1.32}, "O1": {"Vzz_1e21_V_per_m2": 4.37, "asymmetry": 0.0, "isotope": "17O", "quadrupole_coupling_size_MHz": 2.71, "highest_NQR_line_MHz": 0.812}, "O2": {"Vzz_1e21_V_per_m2": -6.16, "asymmetry": 0.89, "isotope": "17O", "quadrupole_coupling_size_MHz": 3.81, "highest_NQR_line_MHz": 1.03}}}, "ground_state": {"method": "r²SCAN+U", "program": "dft", "energy_above_hull_meV_per_atom": 89, "magnetic_order": "antiferromagnetic"}, "notes_on_the_results": {"notes": ["By Löwdin's projections, Al's p orbital along the axis of Vzz holds 0.40 electrons, and the two across it 0.36 each on average. These counts move charge from anions to cations, so they compare only between sites with like neighbours, and to about 0.03 electron. In our tests an imbalance of under 0.2 electron followed the gradient poorly.", "Where the asymmetry is near 1, Vzz's sign and axis say little."]}, "run_times": {"this_property": ["r²SCAN+U single point with electric field gradients (24 atoms, 128 k-points, spin-polarised): 22 s on 16 vCPUs (AMD EPYC).", "r²SCAN+U single point (24 atoms, 128 k-points, spin-polarised): 28 s on 16 vCPUs (AMD EPYC).", "Together these used 13 vCPU-minutes."]}}